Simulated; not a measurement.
{"formula": "V3Mn", "space_group": "Pm-3n", "property": "Bader charges", "method": {"name": "r²SCAN, with Bader's analysis of the density", "program": "our DFT code", "known_error": "In our tests on over 100 crystals, our DFT code's and VASP's mean charges of an element differed by 0.01 e in the median, and by about 0.3 e at most, in perchlorates, where our DFT code's match a calculation with all the electrons."}, "notes": ["A Bader charge is not an oxidation state: in a salt it's usually smaller, and in an alloy it also counts how the atoms share the space.", "Our own script averages the atoms' charges, and gives any maximum of the density on a bond between two like atoms of a non-metal or metalloid to those atoms.", "Electrons between the atoms, as in an electride, count as an atom's unless the density has a maximum there.", "The remaining notes are on the crystal's structure and ground state.", "r²SCAN can give a metal moments that are too large, or that the real one lacks, and can choose the wrong order."], "structure": {"cell": {"a": 4.709}, "sites": [["V", "6c", 0.25, 0, 0.5], ["Mn", "2a", 0, 0, 0]], "relaxed_in": "r²SCAN", "starting_structure": "a calculated one from the Alexandria database"}, "values": {"mean_charges_e": {"V": 0.36, "Mn": -1.08}, "mean_basin_volumes_Å3": {"V": 12.0, "Mn": 16.1}}, "ground_state": {"method": "r²SCAN", "program": "our DFT code", "energy_above_hull_meV_per_atom": 56, "magnetic_order": "ferrimagnetic"}, "notes_on_the_results": {"notes": ["The remaining notes are on the crystal's structure and ground state.", "Another structure of this formula, one from Alexandria in space group Immm, lies 39 meV per atom below the crystal."]}, "run_times": {"this_property": ["Our DFT code, r²SCAN single point with Bader charges (8 atoms, 864 k-points, spin-polarised): 78 s on 4 vCPUs (Intel Xeon)."]}}